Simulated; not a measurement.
{"formula": "CsFe2P5O16", "space_group": "Pc", "property": "effective masses", "method": {"name": "r²SCAN+U without spin–orbit coupling or phonons, as the bare bands' conductivity masses, averaged over each edge's carriers at 300 K", "program": "The DFT code and BoltzTraP2 26.3.1"}, "notes": ["A carrier's mass is the harmonic mean over directions.", "The distance to the next band is the least at one k-point, among the states within 0.1 eV of the edge.", "The moments are held in their order, which a real crystal may have lost at 300 K. Another order, even of nearly the same energy, can halve or double a heavy mass.", "Values are capped at 50 mₑ. A heavier mass is only rough, and the interpolation's noise can make it far too light.", "These masses can depend strongly on the U, and with the same U two codes differed by a quarter in one of our tests. Real carriers in such a crystal may hop as small polarons, which are left out.", "Coordinates of k are in the reciprocal axes of the conventional cell.", "The remaining notes are on the crystal's structure and ground state.", "In our tests on oxides, the gap in r²SCAN with a U missed measured ones by 0.5 eV on average, and was about as often too wide as too narrow.", "r²SCAN+U can choose the wrong magnetic order, or give one to a crystal that really has none."], "caution": "Some of these results are doubtful; see the notes after them.", "structure": {"cell": {"a": 7.554, "b": 9.416, "c": 10.333, "beta": 112.08}, "sites": [["Cs", "2a", -0.0084, 0.1975, -0.0045], ["Fe", "2a", 0.0561, 0.3694, 0.5995], ["Fe", "2a", 0.6128, 0.1407, 0.2069], ["P", "2a", 0.3734, 0.14, 0.6115], ["P", "2a", 0.4198, 0.2962, 0.8662], ["P", "2a", 0.4727, 0.4581, 0.2278], ["P", "2a", 0.7065, 0.1268, 0.5404], ["P", "2a", 0.8663, 0.4171, 0.2661], ["O", "2a", 0.1776, 0.2009, 0.5453], ["O", "2a", 0.2061, 0.3, 0.8038], ["O", "2a", 0.3029, 0.4807, 0.6142], ["O", "2a", 0.3783, 0.0178, 0.1357], ["O", "2a", 0.471, 0.3028, 0.2586], ["O", "2a", 0.4929, 0.2148, 0.7586], ["O", "2a", 0.4933, 0.1815, 0.5218], ["O", "2a", 0.5056, 0.4524, 0.8684], ["O", "2a", 0.5157, 0.2331, 0.0063], ["O", "2a", 0.6584, 0.4939, 0.1971], ["O", "2a", 0.6886, 0.0679, 0.3994], ["O", "2a", 0.7564, 0.0116, 0.6515], ["O", "2a", 0.8375, 0.2581, 0.2488], ["O", "2a", 0.8334, 0.2555, 0.5871], ["O", "2a", 0.9446, 0.4632, 0.4172], ["O", "2a", 0.9776, 0.4682, 0.1813]], "relaxed_in": "r²SCAN+U (U = 2.5 eV on Fe)", "starting_structure": "a calculated one from the Materials Project"}, "values": {"electron_mass_mₑ": "over 50", "electron_masses_by_direction_mₑ": {"at 15° from the normal to the ab plane": "over 50", "at 15° from a": "over 50", "along b": "over 50"}, "electron_density_of_states_mass_mₑ": 28, "effective_density_of_conduction_states_at_300_K_per_cm3": 3.6e+21, "conduction_bottom_at": "zone-boundary point k = (0.5, 0.5, 0)", "distance_to_the_next_conduction_band_of_its_spin_eV": 0.01, "hole_mass_mₑ": 33, "hole_masses_by_direction_mₑ": {"at 5° from c": 24, "along b": 24, "at 5° from the normal to the bc plane": "over 50"}, "hole_density_of_states_mass_mₑ": 14, "effective_density_of_valence_states_at_300_K_per_cm3": 1.3e+21, "valence_top_at": "Γ", "distance_to_the_next_valence_band_of_its_spin_eV": 0.02}, "ground_state": {"method": "r²SCAN+U", "program": "dft", "energy_above_hull_meV_per_atom": 0, "magnetic_order": "antiferromagnetic"}, "notes_on_the_results": {"notes": ["The conduction band comes within 0.02 eV of its bottom at Γ too.", "Electrons, whose edge lies at the zone-boundary point k = (0.5, 0.5, 0): 140 mₑ at 15° from the normal to the ab plane, 1100 at 15° from a and 3300 along b, with a harmonic mean of 370. Their band comes within 0.02 eV of that edge at Γ, where the gap counts as direct. Their density-of-states mass, with all bands and valleys, is 27.6 mₑ. At the edge's own wavevector, the next band of its spin lies 0.03 eV higher. Among the states within 0.1 eV of the edge, that vertical distance falls to about 0.01 eV.", "Holes, whose edge lies at Γ: 23.8 mₑ at 5° from c, 24.1 along b and 120 at 5° from the normal to the bc plane, with a harmonic mean of 32.7. Their density-of-states mass, with all bands and valleys, is 14.0 mₑ. At the edge's own wavevector, the next band of its spin lies 0.08 eV lower. Among the states within 0.1 eV of the edge, that vertical distance falls to about 0.02 eV.", "HSE06 puts the conduction bottom near k = (0.49, 0, 0.01), so the electrons' masses may differ from these.", "HSE06 puts the valence top near k = (0.49, 0, 0.01), so the holes' masses may differ from these."], "on_the_method": {"known_error": "We have no test on magnets or on bands as narrow as its electrons' and holes', whose masses depend strongly on the functional and the U, and whose real carriers often hop as small polarons."}}, "run_times": {"this_property": ["r²SCAN+U single point with band energies, 7 runs (48 atoms, 60 k-points, spin-polarised): from 95 s (bands at 1 k-point) to 7.7 min (bands at 160 k-points) on 16 vCPUs (AMD EPYC), summing to 41 min.", "BoltzTraP2, band interpolation and Boltzmann transport (48 atoms, 24 bands, 211 irreducible k-points): 5 s on 4 vCPUs (AMD EPYC).", "Together these used 11 vCPU-hours."]}}